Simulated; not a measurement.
{"series": "on several surfaces: first SiH(NMe₂)₃ binds at X–H and loses NMe₂ as HNMe₂; and in this step the grafted group loses NMe₂ as HNMe₂ to another X–H", "what_changes": "the surface", "about": "These values are gathered from the members' own records, and the series may have further members that aren't given here. A pair of members is compared in the methods that have both. The methods disagree on it if two put it in opposite orders, each by more than any stated margin, and it's otherwise too close to tell if one is within that margin. Signs are counted likewise. A percentage is null where the mean size is within the margin. Agreement between methods doesn't show that they're right.", "quantities": [{"quantity": "the barrier from the lowest earlier minimum on the surface to the saddle, in eV", "methods_and_checks": [{"for": ["amorphous InGaZnO₄ with 6.9 OH per nm²", "hydroxylated α-Al₂O₃(0001), with 15.3 bridging OH per nm²"], "about": "Plane-wave PAW DFT on slabs in the DFT code, with no zero-point terms. A learned potential proposed the structures, r²SCAN+rVV10 converged them, and any other method is a single point on those. This sort of step missed our check against measurements. Against 4 measured apparent activation energies, of silanes with silica's OH and of water with Al–CH₃, with zero-point terms added, r²SCAN+rVV10 was off by 0.27 eV on average (31% of their mean size), and too low in 2. On the same structures the error was 0.26 eV (30%) in HSE06-D3(BJ), 0.28 eV (33%) in rev-vdW-DF2, 0.48 eV (56%) in RPBE. Of 5 differences over 0.3 eV between those cases, r²SCAN+rVV10 had the right sign in 3, and was off by 0.45 eV (55%) on average. One reference was measured in supercritical CO₂, and one is our slope through two measured rates. No barrier of a metal precursor, or on a nitride, was checked. As a rough test of energies, one molecule's ligand exchanges in r²SCAN+rVV10 released this share of a whole cycle's measured heat, which includes the film's condensation: 72% for Al₂O₃. RPBE has no dispersion term, so can put a state that dispersion binds, as it does a large adsorbed molecule, far too high. The methods' agreement is therefore also counted without it."}, {"for": ["amorphous SiO₂ with 4.1 OH per nm²", "β-Si₃N₄(0001) with 6.0 NH₂ and 6.0 NH per nm²"], "about": "Plane-wave PAW DFT on slabs in the DFT code, with no zero-point terms. A learned potential proposed the structures, r²SCAN+rVV10 converged them, and any other method is a single point on those. This sort of step missed our check against measurements. Against 4 measured apparent activation energies, of silanes with silica's OH and of water with Al–CH₃, with zero-point terms added, r²SCAN+rVV10 was off by 0.27 eV on average (31% of their mean size), and too low in 2. On the same structures the error was 0.26 eV (30%) in HSE06-D3(BJ), 0.28 eV (33%) in rev-vdW-DF2, 0.48 eV (56%) in RPBE. Of 5 differences over 0.3 eV between those cases, r²SCAN+rVV10 had the right sign in 3, and was off by 0.45 eV (55%) on average. One reference was measured in supercritical CO₂, and one is our slope through two measured rates. No barrier of a metal precursor, or on a nitride, was checked. As a rough test of energies, one molecule's ligand exchanges in r²SCAN+rVV10 released this share of a whole cycle's measured heat, which includes the film's condensation: 72% for Al₂O₃. RPBE has no dispersion term, so can put a state that dispersion binds, as it does a large adsorbed molecule, far too high. The methods' agreement is therefore also counted without it. A value “on a cluster” is a hybrid's on the slab, corrected to the named method on a cluster that is cut from it, and so isn't independent of that hybrid's."}], "members": [{"member": "amorphous InGaZnO₄ with 6.9 OH per nm²", "note": "Its own record lists a doubt. Its step draws two distant sites together, and its energies may be far lower at a closer pair. It lies at whichever site of one amorphous patch its own search chose, so a difference from another member can be that of their sites.", "r²SCAN+rVV10": 1.29, "HSE06-D3(BJ)": 1.31, "rev-vdW-DF2": 1.2, "RPBE": 1.43}, {"member": "amorphous SiO₂ with 4.1 OH per nm²", "note": "Its first exchange was kept to paired silanols, and so may be at another site than that exchange's own record has. It lies at whichever site of one amorphous patch its own search chose, so a difference from another member can be that of their sites.", "r²SCAN+rVV10": 0.53, "CCSD(T) on a cluster": 0.58, "HSE06-D3(BJ)": 0.61, "rev-vdW-DF2": 0.52, "RPBE": 0.48, "ωB97M-V": 0.55}, {"member": "hydroxylated α-Al₂O₃(0001), with 15.3 bridging OH per nm²", "note": "Its own record lists a doubt.", "r²SCAN+rVV10": 0.88, "HSE06-D3(BJ)": 0.89, "rev-vdW-DF2": 0.76, "RPBE": 0.97, "ωB97M-V": 1.01}, {"member": "β-Si₃N₄(0001) with 6.0 NH₂ and 6.0 NH per nm²", "note": "Its own record lists a doubt. Its step draws two distant sites together, and its energies may be far lower at a closer pair.", "r²SCAN+rVV10": 2.37, "CCSD(T) on a cluster": 2.42, "HSE06-D3(BJ)": 2.41, "rev-vdW-DF2": 2.32, "RPBE": 2.31, "ωB97M-V": 2.38}], "agreement": {"margin": 0.03, "all methods but RPBE and CCSD(T) on a cluster": {"on_each_member's_sign": {"agree": 4, "disagree": 0}, "on_each_pair's_order": {"agree": 6, "disagree": 0}}, "all methods": {"on_each_member's_sign": {"agree": 4, "disagree": 0}, "on_each_pair's_order": {"agree": 6, "disagree": 0}}, "HSE06-D3(BJ) against r²SCAN+rVV10": {"on_each_member's_sign": {"agree": 4, "disagree": 0}, "on_each_pair's_order": {"agree": 6, "disagree": 0}, "mean_difference": 0.0375, "mean_absolute_difference_as_percent_of_the_mean_size": 3.0, "mean_absolute_difference_in_changes_between_members_as_percent_of_their_mean_size": 3.9}, "rev-vdW-DF2 against r²SCAN+rVV10": {"on_each_member's_sign": {"agree": 4, "disagree": 0}, "on_each_pair's_order": {"agree": 6, "disagree": 0}, "mean_difference": -0.0675, "mean_absolute_difference_as_percent_of_the_mean_size": 5.3, "mean_absolute_difference_in_changes_between_members_as_percent_of_their_mean_size": 6.2}, "ωB97M-V against r²SCAN+rVV10": {"on_each_member's_sign": {"agree": 3, "disagree": 0}, "on_each_pair's_order": {"agree": 3, "disagree": 0}, "mean_difference": 0.0533, "mean_absolute_difference_as_percent_of_the_mean_size": 4.2, "mean_absolute_difference_in_changes_between_members_as_percent_of_their_mean_size": 6.5}, "RPBE against r²SCAN+rVV10": {"on_each_member's_sign": {"agree": 4, "disagree": 0}, "on_each_pair's_order": {"agree": 6, "disagree": 0}, "mean_difference": 0.03, "mean_absolute_difference_as_percent_of_the_mean_size": 6.7, "mean_absolute_difference_in_changes_between_members_as_percent_of_their_mean_size": 12.5}, "CCSD(T) on a cluster against r²SCAN+rVV10": {"on_each_member's_sign": {"agree": 2, "disagree": 0}, "on_each_pair's_order": {"agree": 1, "disagree": 0}, "mean_difference": 0.05, "mean_absolute_difference_as_percent_of_the_mean_size": 3.4, "mean_absolute_difference_in_changes_between_members_as_percent_of_their_mean_size": 0.0}}}, {"quantity": "the largest rise on the whole way from the reactants to the products, any desorption included, in eV", "methods_and_checks": [{"for": ["amorphous InGaZnO₄ with 6.9 OH per nm²", "hydroxylated α-Al₂O₃(0001), with 15.3 bridging OH per nm²"], "about": "Plane-wave PAW DFT on slabs in the DFT code, with no zero-point terms. A learned potential proposed the structures, r²SCAN+rVV10 converged them, and any other method is a single point on those. This sort of step missed our check against measurements. Against 4 measured apparent activation energies, of silanes with silica's OH and of water with Al–CH₃, with zero-point terms added, r²SCAN+rVV10 was off by 0.27 eV on average (31% of their mean size), and too low in 2. On the same structures the error was 0.26 eV (30%) in HSE06-D3(BJ), 0.28 eV (33%) in rev-vdW-DF2, 0.48 eV (56%) in RPBE. Of 5 differences over 0.3 eV between those cases, r²SCAN+rVV10 had the right sign in 3, and was off by 0.45 eV (55%) on average. One reference was measured in supercritical CO₂, and one is our slope through two measured rates. No barrier of a metal precursor, or on a nitride, was checked. As a rough test of energies, one molecule's ligand exchanges in r²SCAN+rVV10 released this share of a whole cycle's measured heat, which includes the film's condensation: 72% for Al₂O₃. RPBE has no dispersion term, so can put a state that dispersion binds, as it does a large adsorbed molecule, far too high. The methods' agreement is therefore also counted without it."}, {"for": ["amorphous SiO₂ with 4.1 OH per nm²", "β-Si₃N₄(0001) with 6.0 NH₂ and 6.0 NH per nm²"], "about": "Plane-wave PAW DFT on slabs in the DFT code, with no zero-point terms. A learned potential proposed the structures, r²SCAN+rVV10 converged them, and any other method is a single point on those. This sort of step missed our check against measurements. Against 4 measured apparent activation energies, of silanes with silica's OH and of water with Al–CH₃, with zero-point terms added, r²SCAN+rVV10 was off by 0.27 eV on average (31% of their mean size), and too low in 2. On the same structures the error was 0.26 eV (30%) in HSE06-D3(BJ), 0.28 eV (33%) in rev-vdW-DF2, 0.48 eV (56%) in RPBE. Of 5 differences over 0.3 eV between those cases, r²SCAN+rVV10 had the right sign in 3, and was off by 0.45 eV (55%) on average. One reference was measured in supercritical CO₂, and one is our slope through two measured rates. No barrier of a metal precursor, or on a nitride, was checked. As a rough test of energies, one molecule's ligand exchanges in r²SCAN+rVV10 released this share of a whole cycle's measured heat, which includes the film's condensation: 72% for Al₂O₃. RPBE has no dispersion term, so can put a state that dispersion binds, as it does a large adsorbed molecule, far too high. The methods' agreement is therefore also counted without it. A value “on a cluster” is a hybrid's on the slab, corrected to the named method on a cluster that is cut from it, and so isn't independent of that hybrid's."}], "members": [{"member": "amorphous InGaZnO₄ with 6.9 OH per nm²", "note": "Its own record lists a doubt. Its step draws two distant sites together, and its energies may be far lower at a closer pair. It lies at whichever site of one amorphous patch its own search chose, so a difference from another member can be that of their sites.", "r²SCAN+rVV10": 1.29, "HSE06-D3(BJ)": 1.31, "rev-vdW-DF2": 1.2, "RPBE": 1.43}, {"member": "amorphous SiO₂ with 4.1 OH per nm²", "note": "Its first exchange was kept to paired silanols, and so may be at another site than that exchange's own record has. It lies at whichever site of one amorphous patch its own search chose, so a difference from another member can be that of their sites.", "r²SCAN+rVV10": 0.53, "CCSD(T) on a cluster": 0.58, "HSE06-D3(BJ)": 0.61, "rev-vdW-DF2": 0.52, "RPBE": 0.48, "ωB97M-V": 0.55}, {"member": "hydroxylated α-Al₂O₃(0001), with 15.3 bridging OH per nm²", "note": "Its own record lists a doubt.", "r²SCAN+rVV10": 0.88, "HSE06-D3(BJ)": 0.89, "rev-vdW-DF2": 0.76, "RPBE": 0.97, "ωB97M-V": 1.01}, {"member": "β-Si₃N₄(0001) with 6.0 NH₂ and 6.0 NH per nm²", "note": "Its own record lists a doubt. Its step draws two distant sites together, and its energies may be far lower at a closer pair.", "r²SCAN+rVV10": 2.37, "CCSD(T) on a cluster": 2.42, "HSE06-D3(BJ)": 2.41, "rev-vdW-DF2": 2.32, "RPBE": 2.31, "ωB97M-V": 2.38}], "agreement": {"margin": 0.03, "all methods but RPBE and CCSD(T) on a cluster": {"on_each_member's_sign": {"agree": 4, "disagree": 0}, "on_each_pair's_order": {"agree": 6, "disagree": 0}}, "all methods": {"on_each_member's_sign": {"agree": 4, "disagree": 0}, "on_each_pair's_order": {"agree": 6, "disagree": 0}}, "HSE06-D3(BJ) against r²SCAN+rVV10": {"on_each_member's_sign": {"agree": 4, "disagree": 0}, "on_each_pair's_order": {"agree": 6, "disagree": 0}, "mean_difference": 0.0375, "mean_absolute_difference_as_percent_of_the_mean_size": 3.0, "mean_absolute_difference_in_changes_between_members_as_percent_of_their_mean_size": 3.9}, "rev-vdW-DF2 against r²SCAN+rVV10": {"on_each_member's_sign": {"agree": 4, "disagree": 0}, "on_each_pair's_order": {"agree": 6, "disagree": 0}, "mean_difference": -0.0675, "mean_absolute_difference_as_percent_of_the_mean_size": 5.3, "mean_absolute_difference_in_changes_between_members_as_percent_of_their_mean_size": 6.2}, "ωB97M-V against r²SCAN+rVV10": {"on_each_member's_sign": {"agree": 3, "disagree": 0}, "on_each_pair's_order": {"agree": 3, "disagree": 0}, "mean_difference": 0.0533, "mean_absolute_difference_as_percent_of_the_mean_size": 4.2, "mean_absolute_difference_in_changes_between_members_as_percent_of_their_mean_size": 6.5}, "RPBE against r²SCAN+rVV10": {"on_each_member's_sign": {"agree": 4, "disagree": 0}, "on_each_pair's_order": {"agree": 6, "disagree": 0}, "mean_difference": 0.03, "mean_absolute_difference_as_percent_of_the_mean_size": 6.7, "mean_absolute_difference_in_changes_between_members_as_percent_of_their_mean_size": 12.5}, "CCSD(T) on a cluster against r²SCAN+rVV10": {"on_each_member's_sign": {"agree": 2, "disagree": 0}, "on_each_pair's_order": {"agree": 1, "disagree": 0}, "mean_difference": 0.05, "mean_absolute_difference_as_percent_of_the_mean_size": 3.4, "mean_absolute_difference_in_changes_between_members_as_percent_of_their_mean_size": 0.0}}}, {"quantity": "the reaction energy, in eV", "methods_and_checks": [{"for": ["amorphous InGaZnO₄ with 6.9 OH per nm²", "hydroxylated α-Al₂O₃(0001), with 15.3 bridging OH per nm²"], "about": "Plane-wave PAW DFT on slabs in the DFT code, with no zero-point terms. A learned potential proposed the structures, r²SCAN+rVV10 converged them, and any other method is a single point on those. This sort of step missed our check against measurements. Against 4 measured apparent activation energies, of silanes with silica's OH and of water with Al–CH₃, with zero-point terms added, r²SCAN+rVV10 was off by 0.27 eV on average (31% of their mean size), and too low in 2. On the same structures the error was 0.26 eV (30%) in HSE06-D3(BJ), 0.28 eV (33%) in rev-vdW-DF2, 0.48 eV (56%) in RPBE. Of 5 differences over 0.3 eV between those cases, r²SCAN+rVV10 had the right sign in 3, and was off by 0.45 eV (55%) on average. One reference was measured in supercritical CO₂, and one is our slope through two measured rates. No barrier of a metal precursor, or on a nitride, was checked. As a rough test of energies, one molecule's ligand exchanges in r²SCAN+rVV10 released this share of a whole cycle's measured heat, which includes the film's condensation: 72% for Al₂O₃. RPBE has no dispersion term, so can put a state that dispersion binds, as it does a large adsorbed molecule, far too high. The methods' agreement is therefore also counted without it."}, {"for": ["amorphous SiO₂ with 4.1 OH per nm²", "β-Si₃N₄(0001) with 6.0 NH₂ and 6.0 NH per nm²"], "about": "Plane-wave PAW DFT on slabs in the DFT code, with no zero-point terms. A learned potential proposed the structures, r²SCAN+rVV10 converged them, and any other method is a single point on those. This sort of step missed our check against measurements. Against 4 measured apparent activation energies, of silanes with silica's OH and of water with Al–CH₃, with zero-point terms added, r²SCAN+rVV10 was off by 0.27 eV on average (31% of their mean size), and too low in 2. On the same structures the error was 0.26 eV (30%) in HSE06-D3(BJ), 0.28 eV (33%) in rev-vdW-DF2, 0.48 eV (56%) in RPBE. Of 5 differences over 0.3 eV between those cases, r²SCAN+rVV10 had the right sign in 3, and was off by 0.45 eV (55%) on average. One reference was measured in supercritical CO₂, and one is our slope through two measured rates. No barrier of a metal precursor, or on a nitride, was checked. As a rough test of energies, one molecule's ligand exchanges in r²SCAN+rVV10 released this share of a whole cycle's measured heat, which includes the film's condensation: 72% for Al₂O₃. RPBE has no dispersion term, so can put a state that dispersion binds, as it does a large adsorbed molecule, far too high. The methods' agreement is therefore also counted without it. A value “on a cluster” is a hybrid's on the slab, corrected to the named method on a cluster that is cut from it, and so isn't independent of that hybrid's."}], "members": [{"member": "amorphous InGaZnO₄ with 6.9 OH per nm²", "note": "Its own record lists a doubt. Its step draws two distant sites together, and its energies may be far lower at a closer pair. It lies at whichever site of one amorphous patch its own search chose, so a difference from another member can be that of their sites.", "r²SCAN+rVV10": 0.23, "HSE06-D3(BJ)": 0.19, "rev-vdW-DF2": 0.21, "RPBE": -0.73}, {"member": "amorphous SiO₂ with 4.1 OH per nm²", "note": "Its first exchange was kept to paired silanols, and so may be at another site than that exchange's own record has. It lies at whichever site of one amorphous patch its own search chose, so a difference from another member can be that of their sites.", "r²SCAN+rVV10": 0.28, "CCSD(T) on a cluster": 0.24, "HSE06-D3(BJ)": 0.3, "rev-vdW-DF2": 0.31, "RPBE": -0.44, "ωB97M-V": 0.25}, {"member": "hydroxylated α-Al₂O₃(0001), with 15.3 bridging OH per nm²", "note": "Its own record lists a doubt.", "r²SCAN+rVV10": 0.18, "HSE06-D3(BJ)": 0.16, "rev-vdW-DF2": 0.12, "RPBE": -0.74, "ωB97M-V": 0.2}, {"member": "β-Si₃N₄(0001) with 6.0 NH₂ and 6.0 NH per nm²", "note": "Its own record lists a doubt. Its step draws two distant sites together, and its energies may be far lower at a closer pair.", "r²SCAN+rVV10": 0.93, "HSE06-D3(BJ)": 0.86, "rev-vdW-DF2": 0.91, "RPBE": 0.57, "ωB97M-V": 0.86}], "agreement": {"margin": 0.03, "all methods but RPBE and CCSD(T) on a cluster": {"on_each_member's_sign": {"agree": 4, "disagree": 0}, "on_each_pair's_order": {"agree": 5, "disagree": 0, "too_close_to_tell": 1}}, "all methods": {"on_each_member's_sign": {"agree": 1, "disagree": 3}, "on_each_pair's_order": {"agree": 5, "disagree": 0, "too_close_to_tell": 1}}, "HSE06-D3(BJ) against r²SCAN+rVV10": {"on_each_member's_sign": {"agree": 4, "disagree": 0}, "on_each_pair's_order": {"agree": 5, "disagree": 0, "too_close_to_tell": 1}, "mean_difference": -0.0275, "mean_absolute_difference_as_percent_of_the_mean_size": 9.3, "mean_absolute_difference_in_changes_between_members_as_percent_of_their_mean_size": 12.6}, "rev-vdW-DF2 against r²SCAN+rVV10": {"on_each_member's_sign": {"agree": 4, "disagree": 0}, "on_each_pair's_order": {"agree": 6, "disagree": 0}, "mean_difference": -0.0175, "mean_absolute_difference_as_percent_of_the_mean_size": 8.0, "mean_absolute_difference_in_changes_between_members_as_percent_of_their_mean_size": 11.7}, "ωB97M-V against r²SCAN+rVV10": {"on_each_member's_sign": {"agree": 3, "disagree": 0}, "on_each_pair's_order": {"agree": 3, "disagree": 0}, "mean_difference": -0.0267, "mean_absolute_difference_as_percent_of_the_mean_size": 8.6, "mean_absolute_difference_in_changes_between_members_as_percent_of_their_mean_size": 12.0}, "RPBE against r²SCAN+rVV10": {"on_each_member's_sign": {"agree": 1, "disagree": 3}, "on_each_pair's_order": {"agree": 5, "disagree": 0, "too_close_to_tell": 1}, "mean_difference": -0.74, "mean_absolute_difference_as_percent_of_the_mean_size": 182.7, "mean_absolute_difference_in_changes_between_members_as_percent_of_their_mean_size": 87.0}}}]}